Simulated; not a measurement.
{"formula": "Rb4PuO4", "space_group": "C2/m", "property": "electric field gradients and quadrupole couplings", "method": {"name": "r²SCAN+rVV10", "program": "dft", "known_error": "In our tests on 74 crystals, none a known magnet or with a U, 83 quadrupole couplings lay typically 10% from the measured ones, but small ones can be far off, and in four salts with nearly degenerate d orbitals Fe's Mössbauer splittings were mostly 1.6 to 3 times too large."}, "notes": ["The gradients are for atoms at rest. Vzz is the tensor's principal value of largest size. A coupling is the size of eQVzz/h, for the isotope's tabulated quadrupole moment Q (Stone, IAEA, INDC(NDS)-0833, 2021). A site's number counts its element's sites in the structure's order.", "Spin–orbit coupling is left out, which can move the gradients at and beside Pu. In our tests it moved some heavy elements' by next to nothing, and Bi's in Bi₂Se₃ by over half.", "The gradients are those of the magnetic state, whose order, uneven filling of the orbitals or slight distortion can give a site a gradient or an asymmetry that the structure's symmetry forbids. Where it makes a site's atoms differ, the largest is given. An NQR line leaves out the hyperfine field of that order, which would split it.", "The remaining notes are on the crystal's structure and ground state.", "A partly filled 5f shell has several states in r²SCAN, and a calculation can end in one that is up to 0.1 eV per atom above the lowest, with another gap and another ranking of the magnetic orders.", "r²SCAN+rVV10 can give a metal moments that are too large, or that the real one lacks, and can choose the wrong order."], "caution": "Some of these results are doubtful; see the notes after them.", "structure": {"cell": {"a": 12.935, "b": 3.607, "c": 11.348, "beta": 109.68}, "sites": [["Rb", "4i", 0.2208, 0, 0.8507], ["Rb", "4i", 0.4279, 0, 0.6848], ["Pu", "2a", 0, 0, 0], ["O", "4i", 0.1195, 0, 0.1625], ["O", "4i", 0.422, 0, 0.0656]], "relaxed_in": "r²SCAN+rVV10", "starting_structure": "a calculated one from the Alexandria database"}, "values": {"sites": {"Rb1": {"Vzz_1e21_V_per_m2": -8.15, "asymmetry": 0.72, "Vzz_axis": "along a", "isotope": "87Rb", "quadrupole_coupling_size_MHz": 26.3, "highest_NQR_line_MHz": 14.2}, "Rb2": {"Vzz_1e21_V_per_m2": -8.99, "asymmetry": 0.1, "Vzz_axis": "at 47° to its shortest bond (to O)", "isotope": "87Rb", "quadrupole_coupling_size_MHz": 29.0, "highest_NQR_line_MHz": 14.5}, "Pu": {"Vzz_1e21_V_per_m2": null}, "O1": {"Vzz_1e21_V_per_m2": 3.44, "asymmetry": 0.63, "isotope": "17O", "quadrupole_coupling_size_MHz": 2.13, "highest_NQR_line_MHz": 0.599}, "O2": {"Vzz_1e21_V_per_m2": -3.07, "asymmetry": 0.16, "isotope": "17O", "quadrupole_coupling_size_MHz": 1.9, "highest_NQR_line_MHz": 0.567}}}, "ground_state": {"method": "r²SCAN+rVV10", "program": "dft", "energy_above_hull_meV_per_atom": 2, "magnetic_order": "antiferromagnetic"}, "notes_on_the_results": {"notes": ["In 10²¹ V/m², Vzz comes out as −58.4 (asymmetry 0.39) at Pu. That isn't given as a value, since the f shell may be partly filled, and this calculation can't be relied on for which of its orbitals are filled.", "At O1 and O2, a coarser mesh of k-points may change the gradient by up to a quarter, or by 0.04 × 10²¹ V/m² where it is small.", "The remaining notes are on the crystal's structure and ground state.", "The ground state's moments on plutonium are the spins alone, without the orbital moments that spin–orbit coupling brings. The real moments on plutonium, and their order, may be quite different, or they may vanish.", "r²SCAN puts the filled 5f levels of plutonium too high and the empty ones too low, which can close a gap. Such salts are usually insulators, so the real crystal may well have a gap."]}, "run_times": {"this_property": ["r²SCAN+rVV10 single point with electric field gradients, 2 runs (18 atoms, spin-polarised): 3.3 min (375 k-points) and 5.5 min (216 k-points) on 16 vCPUs (Intel Xeon)."]}}